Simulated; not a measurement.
{"material": "TaPd₃ on GaP(110)", "family": "metallic compounds on III–V and II–VI semiconductors", "design": {"semiconductor": "GaP", "face": "(110)", "contact": "TaPd3"}, "name": "TaPd₃ on GaP(110)", "semiconductor": "GaP", "semiconductor_face": "(110)", "contact": "TaPd3", "contact_structure": "relaxed from COD 1523443", "contact_space_group": "I4/mmm", "spin": "none, so any magnetic order is left out", "terminating_element": null, "segregated_element": null, "method": "Periodic cells of alternating semiconductor and contact, each with two interfaces and its own orientation of the contact, which takes the strain. The learned potential PET-MAD chose each cell's endings and arrangement. Our DFT code then relaxed all but the semiconductor's middle in r²SCAN (PAW, 480 eV). A barrier joins r²SCAN's Fermi level to the bulk's HSE06 band edges through the electrostatic potential in that middle, with spin–orbit coupling in the valence edge. It and the interface energy are means of the cell's two interfaces. The interface energy is against the bulk semiconductor and the strained contact, whose strain energy is the learned potential's, at the chemical potentials given, which are in the middle of any range that is left free, and against the pure element for any added atoms. That with no reservoir has each cell at the potentials that favour it least, of those that the two crystals allow. A relaxation has settled once its forces are under 0.12 eV/Å and the next step promises under 0.03 eV, or once they are under 0.35 eV/Å and two steps have gained under 0.03 eV.", "check_against_measurements": {"summary": "This method failed its comparison with measurements on such contacts. Against 47 published barriers of cleanly laid contacts on III–V crystals, nearly all pure metals and two on an antimony-covered face, it was 0.30 eV off (root mean square), and 0.19 eV too low on average. The difference between two contacts on one crystal was 0.22 eV off, which is worse than the 0.17 eV of predicting none, though the difference between two semiconductors under one metal did beat that. These compounds, the ordered alloys and interface energies are unchecked. So these values are this method's, and aren't known to be a real contact's.", "properties": {}}, "notes": ["every interface is clean and at 0 K; the search lets the outer 3 to 4 Å of each crystal mix, which for a reactive metal can take up most or all of the contact, as that may be only 11 Å thick", "the search is short and can miss the lowest arrangement, and the barriers have no image lowering or band bending", "the k-mesh is shifted to leave out the zone's centre, so states at a band's very edge aren't sampled; a negative barrier means that the Fermi level lies in the band, and its size is rough", "VASP supplied the band edges' small steps from the k-mesh to the true extrema, and the spin–orbit shift"], "electron_barrier_eV": 1.19, "hole_barrier_eV": 1.05, "hse06_band_gap_eV": 2.23, "interface_energy_J_per_m2": 0.61, "interface_energy_with_no_reservoir_J_per_m2": 1.13, "values_are": "means over the cells", "cells_without_a_result": 0, "barrier_standard_error_eV": 0.21, "barrier_standard_error_is": "from these cells' scatter", "chemical_potentials_against_the_elements_eV": {"Ga": -0.53, "P": -0.53, "Ta": -0.98, "Pd": -0.33}, "cells": [{"contact_face": "(110)", "contact_strains_percent": [-1.1, -3.8], "area_angstrom2": 42.0, "formula": "Ga25P26Pd27Ta6", "electron_barrier_eV": 1.4, "hole_barrier_eV": 0.84, "interface_energy_J_per_m2": 0.57, "k_mesh": [6, 4, 1], "largest_force_eV_per_angstrom": 0.062, "relaxation_settled": true, "thickest_mixed_layer_angstrom": 0.9, "contact_atoms": 33, "contact_atoms_over_3.6_angstrom_from_the_semiconductors": 15, "structure_from_the_learned_potential": {"lattice_angstrom": [[0.0, 5.45, 0.0], [-7.707, 0.0, 0.0], [3.825, -2.359, 35.754]], "species": ["Pd", "Ta", "Pd", "Ta", "Pd", "Pd", "Pd", "Pd", "Ga", "Pd", "Pd", "Pd", "P", "P", "P", "P", "Ga", "Ga", "Ga", "Ga", "P", "P", "Ga", "P", "Ga", "P", "Ga", "P", "Ga", "P", "Ga", "P", "Ga", "P", "Ga", "P", "Ga", "P", "Ga", "P", "Ga", "P", "Ga", "P", "Ga", "P", "Ga", "P", "Ga", "P", "P", "P", "Ga", "Ga", "Ga", "Ga", "P", "P", "P", "P", "Ga", "Pd", "Pd", "Ga", "Pd", "Pd", "Pd", "Pd", "Ta", "Pd", "Ta", "Pd", "Pd", "Pd", "Pd", "Pd", "Ta", "Ta", "Pd", "Pd", "Pd", "Pd", "Pd", "Pd"], "cartesian_positions_angstrom": [[-1.916, 5.66, -15.126], [-1.916, 2.837, -15.06], [-5.77, 2.929, -14.96], [-5.77, 5.618, -14.953], [-0.115, 4.257, -13.624], [-3.717, 4.255, -13.625], [-3.866, 1.544, -13.573], [-7.673, 1.547, -13.569], [-1.916, 0.353, -12.518], [-5.77, 5.396, -12.16], [-1.918, 2.808, -11.754], [-5.768, 2.618, -11.71], [-3.937, 3.958, -11.351], [-7.602, 3.952, -11.352], [-1.918, 1.436, -9.772], [-5.774, 1.425, -9.695], [-7.703, 5.527, -9.542], [-3.843, 5.53, -9.541], [-1.921, 2.726, -7.748], [-5.775, 2.751, -7.724], [-0.001, 4.092, -7.681], [-3.842, 4.092, -7.681], [-3.847, 0.01, -5.766], [-5.778, 1.371, -5.794], [0.0, 0.011, -5.766], [-1.924, 1.373, -5.798], [-1.927, 2.725, -3.854], [-3.854, 4.088, -3.854], [-5.781, 2.725, -3.854], [0.0, 4.088, -3.854], [0.0, 0.0, -1.927], [-1.927, 1.362, -1.927], [-3.854, 0.0, -1.927], [-5.781, 1.362, -1.927], [-5.781, 2.725, 0.0], [0.0, 4.088, 0.0], [-1.927, 2.725, 0.0], [-3.854, 4.088, 0.0], [-3.854, 0.0, 1.927], [-5.781, 1.362, 1.927], [0.0, 0.0, 1.927], [-1.927, 1.362, 1.927], [-1.927, 2.725, 3.854], [-3.854, 4.088, 3.854], [-5.781, 2.725, 3.854], [0.0, 4.088, 3.854], [-0.013, 0.003, 5.777], [-1.931, 1.366, 5.798], [-3.848, 0.003, 5.776], [-5.784, 1.361, 5.774], [-3.833, 4.082, 7.694], [-0.034, 4.083, 7.697], [-5.788, 2.768, 7.67], [-1.932, 2.695, 7.762], [-3.825, 5.49, 9.58], [-0.048, 5.486, 9.588], [-5.791, 1.328, 9.529], [-1.936, 1.46, 9.833], [-4.02, 4.043, 11.489], [-7.562, 4.03, 11.496], [-5.787, 2.487, 11.571], [-1.942, 2.987, 11.759], [-5.796, 5.561, 12.331], [-1.942, 0.704, 12.638], [-7.604, 1.897, 13.586], [-3.991, 1.893, 13.588], [-3.65, 4.594, 13.708], [-0.236, 4.598, 13.708], [-5.798, 0.49, 15.036], [-5.798, 3.325, 15.037], [-1.944, 3.179, 15.163], [-1.945, 0.606, 15.212], [-3.862, 4.625, 16.506], [0.042, 1.901, 16.495], [-3.932, 1.901, 16.496], [-0.028, 4.624, 16.506], [-5.799, 3.285, 17.87], [-1.945, 0.556, 17.967], [-1.945, 3.241, 17.898], [-5.799, 0.524, 17.938], [-3.872, 1.901, 19.329], [-0.061, 4.626, 19.324], [-3.829, 4.626, 19.324], [-0.018, 1.901, 19.33]]}, "structure_relaxed_in_r2scan": {"lattice_angstrom": [[0.0, 5.45, 0.0], [-7.707, 0.0, 0.0], [3.829, -2.386, 35.786]], "species": ["Pd", "Ta", "Pd", "Ta", "Pd", "Pd", "Pd", "Pd", "Ga", "Pd", "Pd", "Pd", "P", "P", "P", "P", "Ga", "Ga", "Ga", "Ga", "P", "P", "Ga", "P", "Ga", "P", "Ga", "P", "Ga", "P", "Ga", "P", "Ga", "P", "Ga", "P", "Ga", "P", "Ga", "P", "Ga", "P", "Ga", "P", "Ga", "P", "Ga", "P", "Ga", "P", "P", "P", "Ga", "Ga", "Ga", "Ga", "P", "P", "P", "P", "Ga", "Pd", "Pd", "Ga", "Pd", "Pd", "Pd", "Pd", "Ta", "Pd", "Ta", "Pd", "Pd", "Pd", "Pd", "Pd", "Ta", "Ta", "Pd", "Pd", "Pd", "Pd", "Pd", "Pd"], "cartesian_positions_angstrom": [[-1.916, 5.714, -15.172], [-1.916, 2.888, -15.106], [-5.77, 2.977, -14.981], [-5.771, 5.64, -14.96], [-0.162, 4.282, -13.644], [-3.672, 4.282, -13.645], [-3.868, 1.578, -13.599], [-7.673, 1.578, -13.598], [-1.917, 0.4, -12.579], [-5.77, 5.348, -12.244], [-1.918, 2.812, -11.737], [-5.771, 2.597, -11.707], [-3.952, 3.973, -11.386], [-7.59, 3.972, -11.386], [-1.919, 1.42, -9.748], [-5.772, 1.388, -9.694], [-7.714, 5.503, -9.548], [-3.831, 5.503, -9.548], [-1.921, 2.712, -7.739], [-5.775, 2.729, -7.733], [0.0, 4.082, -7.682], [-3.842, 4.082, -7.682], [-3.85, 0.005, -5.766], [-5.777, 1.365, -5.792], [0.002, 0.005, -5.766], [-1.924, 1.363, -5.789], [-1.927, 2.725, -3.854], [-3.854, 4.088, -3.854], [-5.781, 2.725, -3.854], [0.0, 4.088, -3.854], [0.0, 0.0, -1.927], [-1.927, 1.362, -1.927], [-3.854, 0.0, -1.927], [-5.781, 1.362, -1.927], [-5.781, 2.725, 0.0], [0.0, 4.088, 0.0], [-1.927, 2.725, 0.0], [-3.854, 4.088, 0.0], [-3.854, 0.0, 1.927], [-5.781, 1.362, 1.927], [0.0, 0.0, 1.927], [-1.927, 1.362, 1.927], [-1.927, 2.725, 3.854], [-3.854, 4.088, 3.854], [-5.781, 2.725, 3.854], [0.0, 4.088, 3.854], [-0.01, -0.005, 5.778], [-1.929, 1.355, 5.795], [-3.848, -0.005, 5.778], [-5.783, 1.355, 5.774], [-3.83, 4.065, 7.692], [-0.031, 4.066, 7.693], [-5.784, 2.748, 7.684], [-1.93, 2.676, 7.763], [-3.802, 5.467, 9.58], [-0.061, 5.465, 9.586], [-5.785, 1.291, 9.533], [-1.932, 1.444, 9.832], [-4.047, 4.055, 11.498], [-7.53, 4.046, 11.502], [-5.784, 2.514, 11.558], [-1.937, 3.027, 11.778], [-5.794, 5.64, 12.371], [-1.94, 0.703, 12.633], [-7.651, 1.93, 13.62], [-3.938, 1.927, 13.62], [-3.661, 4.622, 13.709], [-0.218, 4.623, 13.709], [-5.794, 0.518, 15.013], [-5.794, 3.334, 15.052], [-1.94, 3.221, 15.145], [-1.94, 0.629, 15.222], [-3.859, 4.646, 16.515], [0.048, 1.92, 16.506], [-3.928, 1.92, 16.506], [-0.022, 4.646, 16.516], [-5.794, 3.299, 17.88], [-1.941, 0.565, 17.97], [-1.941, 3.249, 17.889], [-5.794, 0.534, 17.949], [-3.863, 1.912, 19.338], [-0.066, 4.637, 19.332], [-3.816, 4.636, 19.332], [-0.019, 1.912, 19.338]]}}, {"contact_face": "(001)", "contact_strains_percent": [5.0, -1.1], "area_angstrom2": 63.0, "formula": "Ga45P45Pd45Ta12", "electron_barrier_eV": 0.98, "hole_barrier_eV": 1.26, "interface_energy_J_per_m2": 0.65, "k_mesh": [6, 2, 1], "largest_force_eV_per_angstrom": 0.04, "relaxation_settled": true, "thickest_mixed_layer_angstrom": 0.7, "contact_atoms": 57, "contact_atoms_over_3.6_angstrom_from_the_semiconductors": 34, "structure_from_the_learned_potential": {"lattice_angstrom": [[0.0, 5.45, 0.0], [-11.561, 0.0, 0.0], [1.903, 0.028, 42.557]], "species": ["Pd", "Ta", "Ta", "Ta", "Ta", "Pd", "Pd", "Pd", "Pd", "Pd", "Pd", "Pd", "Pd", "Pd", "Pd", "Pd", "P", "Ga", "Ga", "Ga", "P", "P", "Pd", "Ga", "P", "P", "Ga", "Ga", "P", "P", "Ga", "Ga", "P", "P", "Ga", "Ga", "Ga", "Ga", "P", "P", "P", "Ga", "P", "Ga", "P", "Ga", "P", "Ga", "P", "Ga", "P", "Ga", "P", "Ga", "P", "Ga", "P", "Ga", "P", "Ga", "P", "Ga", "P", "Ga", "P", "Ga", "P", "Ga", "P", "Ga", "P", "Ga", "P", "Ga", "P", "Ga", "P", "Ga", "P", "Ga", "P", "Ga", "P", "P", "P", "P", "Ga", "Ga", "Ga", "Ga", "P", "P", "Ga", "Ga", "P", "P", "Ga", "Ga", "P", "P", "Ga", "P", "P", "Ga", "Ga", "Ga", "P", "Pd", "Pd", "Pd", "Pd", "Pd", "Pd", "Pd", "Pd", "Pd", "Pd", "Pd", "Ta", "Ta", "Ta", "Ta", "Pd", "Pd", "Pd", "Pd", "Pd", "Pd", "Pd", "Pd", "Pd", "Pd", "Pd", "Pd", "Pd", "Ta", "Ta", "Ta", "Ta", "Pd", "Pd", "Pd", "Pd", "Pd", "Pd", "Pd", "Pd"], "cartesian_positions_angstrom": [[-5.766, 1.835, -17.47], [-5.768, 4.538, -17.457], [-8.646, 1.84, -17.418], [-2.894, 1.839, -17.414], [0.012, 4.552, -17.352], [-8.687, 4.534, -17.323], [-2.85, 4.534, -17.321], [0.011, 1.832, -17.248], [-7.165, 0.488, -15.551], [-4.373, 0.488, -15.547], [-7.156, 3.163, -15.49], [-4.381, 3.164, -15.485], [-1.563, 0.476, -15.352], [-9.974, 0.475, -15.357], [-10.035, 3.202, -15.284], [-1.5, 3.205, -15.284], [-5.769, 1.755, -14.018], [-3.127, 4.596, -13.855], [-8.414, 4.593, -13.86], [0.014, 4.705, -13.71], [-10.441, 1.773, -13.45], [-1.09, 1.779, -13.451], [-5.778, 4.803, -13.301], [-5.765, 2.605, -11.742], [-3.793, 4.052, -11.636], [-7.737, 4.056, -11.637], [-1.823, 2.729, -11.398], [-9.705, 2.73, -11.402], [0.016, 4.184, -11.404], [-5.77, 1.334, -9.739], [-3.836, 5.43, -9.68], [-7.703, 5.43, -9.68], [-1.94, 1.354, -9.545], [-9.599, 1.355, -9.547], [0.012, 5.528, -9.512], [-5.773, 2.7, -7.758], [-1.94, 2.746, -7.649], [-9.605, 2.746, -7.65], [-3.867, 4.089, -7.735], [-7.678, 4.089, -7.734], [-11.553, 4.078, -7.669], [0.005, 0.01, -5.758], [-1.934, 1.353, -5.764], [-7.686, -0.003, -5.783], [-9.619, 1.353, -5.764], [-3.866, -0.003, -5.784], [-5.776, 1.369, -5.805], [-9.634, 2.725, -3.854], [0.0, 4.088, -3.854], [-5.781, 2.725, -3.854], [-7.708, 4.088, -3.854], [-1.927, 2.725, -3.854], [-3.854, 4.088, -3.854], [-7.708, 0.0, -1.927], [-9.634, 1.362, -1.927], [-3.854, 0.0, -1.927], [-5.781, 1.362, -1.927], [0.0, 0.0, -1.927], [-1.927, 1.362, -1.927], [-5.781, 2.725, 0.0], [-7.708, 4.088, 0.0], [-1.927, 2.725, 0.0], [-3.854, 4.088, 0.0], [-9.634, 2.725, 0.0], [0.0, 4.088, 0.0], [-3.854, 0.0, 1.927], [-5.781, 1.362, 1.927], [0.0, 0.0, 1.927], [-1.927, 1.362, 1.927], [-7.708, 0.0, 1.927], [-9.634, 1.362, 1.927], [-1.927, 2.725, 3.854], [-3.854, 4.088, 3.854], [-9.634, 2.725, 3.854], [0.0, 4.088, 3.854], [-5.781, 2.725, 3.854], [-7.708, 4.088, 3.854], [0.018, -0.008, 5.788], [-1.916, 1.348, 5.759], [-7.732, -0.008, 5.788], [-9.638, 1.37, 5.81], [-3.858, 0.009, 5.758], [-5.799, 1.348, 5.759], [-3.861, 4.059, 7.652], [-11.541, 4.082, 7.738], [-7.742, 4.083, 7.739], [-1.907, 2.737, 7.646], [-5.814, 2.737, 7.647], [-9.641, 2.685, 7.778], [-3.865, 5.507, 9.489], [-1.919, 1.331, 9.529], [-5.81, 1.331, 9.53], [-11.568, 5.429, 9.682], [-7.722, 5.429, 9.684], [-9.645, 1.346, 9.783], [-3.865, 4.177, 11.386], [-2.03, 2.716, 11.365], [-5.699, 2.716, 11.367], [-0.09, 4.022, 11.614], [-7.641, 4.019, 11.614], [-9.648, 2.696, 11.782], [-2.761, 1.803, 13.428], [-4.967, 1.802, 13.429], [-3.862, 4.731, 13.686], [-0.682, 4.61, 13.815], [-7.045, 4.61, 13.813], [-9.645, 1.886, 14.061], [-5.388, 3.233, 15.254], [-2.338, 3.233, 15.254], [-2.248, 0.503, 15.3], [-5.474, 0.5, 15.302], [-11.013, 0.508, 15.475], [-8.271, 0.511, 15.474], [-11.032, 3.21, 15.497], [-8.256, 3.212, 15.496], [-3.863, 1.849, 17.193], [-0.995, 4.582, 17.285], [-6.734, 4.581, 17.286], [-3.865, 4.583, 17.297], [-6.762, 1.864, 17.379], [-0.969, 1.865, 17.38], [-9.645, 4.582, 17.43], [-9.642, 1.852, 17.434], [-5.281, 3.22, 19.262], [-2.443, 0.496, 19.264], [-11.119, 3.227, 19.317], [-8.168, 0.49, 19.318], [-5.284, 0.497, 19.264], [-2.446, 3.221, 19.264], [-11.119, 0.491, 19.316], [-8.169, 3.227, 19.319], [-6.748, 1.857, 21.258], [-3.864, 4.585, 21.254], [-0.978, 1.857, 21.257], [-9.646, 4.585, 21.26], [-9.646, 1.858, 21.272], [-6.752, 4.584, 21.26], [-3.865, 1.858, 21.25], [-0.977, 4.584, 21.26], [-8.224, 3.219, 23.245], [-5.336, 0.488, 23.211], [-2.391, 3.226, 23.2], [-11.07, 0.495, 23.252], [-8.22, 0.496, 23.252], [-5.335, 3.227, 23.201], [-2.39, 0.488, 23.211], [-11.066, 3.219, 23.247]]}, "structure_relaxed_in_r2scan": {"lattice_angstrom": [[0.0, 5.45, 0.0], [-11.561, 0.0, 0.0], [1.905, 0.039, 42.576]], "species": ["Pd", "Ta", "Ta", "Ta", "Ta", "Pd", "Pd", "Pd", "Pd", "Pd", "Pd", "Pd", "Pd", "Pd", "Pd", "Pd", "P", "Ga", "Ga", "Ga", "P", "P", "Pd", "Ga", "P", "P", "Ga", "Ga", "P", "P", "Ga", "Ga", "P", "P", "Ga", "Ga", "Ga", "Ga", "P", "P", "P", "Ga", "P", "Ga", "P", "Ga", "P", "Ga", "P", "Ga", "P", "Ga", "P", "Ga", "P", "Ga", "P", "Ga", "P", "Ga", "P", "Ga", "P", "Ga", "P", "Ga", "P", "Ga", "P", "Ga", "P", "Ga", "P", "Ga", "P", "Ga", "P", "Ga", "P", "Ga", "P", "Ga", "P", "P", "P", "P", "Ga", "Ga", "Ga", "Ga", "P", "P", "Ga", "Ga", "P", "P", "Ga", "Ga", "P", "P", "Ga", "P", "P", "Ga", "Ga", "Ga", "P", "Pd", "Pd", "Pd", "Pd", "Pd", "Pd", "Pd", "Pd", "Pd", "Pd", "Pd", "Ta", "Ta", "Ta", "Ta", "Pd", "Pd", "Pd", "Pd", "Pd", "Pd", "Pd", "Pd", "Pd", "Pd", "Pd", "Pd", "Pd", "Ta", "Ta", "Ta", "Ta", "Pd", "Pd", "Pd", "Pd", "Pd", "Pd", "Pd", "Pd"], "cartesian_positions_angstrom": [[-5.768, 1.828, -17.466], [-5.769, 4.533, -17.47], [-8.675, 1.828, -17.416], [-2.864, 1.828, -17.415], [0.011, 4.538, -17.389], [-8.672, 4.525, -17.322], [-2.866, 4.526, -17.321], [0.011, 1.828, -17.286], [-7.164, 0.485, -15.538], [-4.375, 0.484, -15.535], [-7.142, 3.16, -15.49], [-4.396, 3.16, -15.489], [-1.531, 0.462, -15.351], [-10.009, 0.462, -15.352], [-10.032, 3.187, -15.309], [-1.507, 3.187, -15.307], [-5.769, 1.759, -14.014], [-3.123, 4.58, -13.884], [-8.418, 4.579, -13.886], [0.012, 4.684, -13.71], [-10.453, 1.774, -13.429], [-1.084, 1.774, -13.429], [-5.776, 4.818, -13.284], [-5.768, 2.627, -11.775], [-3.794, 4.058, -11.642], [-7.743, 4.06, -11.643], [-1.831, 2.729, -11.402], [-9.704, 2.73, -11.404], [0.012, 4.18, -11.402], [-5.771, 1.352, -9.751], [-3.843, 5.434, -9.699], [-7.7, 5.435, -9.699], [-1.942, 1.357, -9.538], [-9.6, 1.358, -9.538], [0.01, 5.529, -9.526], [-5.774, 2.702, -7.774], [-1.944, 2.75, -7.659], [-9.604, 2.75, -7.659], [-3.871, 4.096, -7.738], [-7.677, 4.097, -7.738], [-11.554, 4.083, -7.668], [0.004, 0.011, -5.766], [-1.936, 1.358, -5.764], [-7.686, -0.004, -5.793], [-9.618, 1.357, -5.763], [-3.868, -0.004, -5.793], [-5.777, 1.375, -5.805], [-9.634, 2.725, -3.854], [0.0, 4.088, -3.854], [-5.781, 2.725, -3.854], [-7.708, 4.088, -3.854], [-1.927, 2.725, -3.854], [-3.854, 4.088, -3.854], [-7.708, 0.0, -1.927], [-9.634, 1.362, -1.927], [-3.854, 0.0, -1.927], [-5.781, 1.362, -1.927], [0.0, 0.0, -1.927], [-1.927, 1.362, -1.927], [-5.781, 2.725, 0.0], [-7.708, 4.088, 0.0], [-1.927, 2.725, 0.0], [-3.854, 4.088, 0.0], [-9.634, 2.725, 0.0], [0.0, 4.088, 0.0], [-3.854, 0.0, 1.927], [-5.781, 1.362, 1.927], [0.0, 0.0, 1.927], [-1.927, 1.362, 1.927], [-7.708, 0.0, 1.927], [-9.634, 1.362, 1.927], [-1.927, 2.725, 3.854], [-3.854, 4.088, 3.854], [-9.634, 2.725, 3.854], [0.0, 4.088, 3.854], [-5.781, 2.725, 3.854], [-7.708, 4.088, 3.854], [0.018, -0.008, 5.794], [-1.915, 1.352, 5.758], [-7.733, -0.008, 5.794], [-9.638, 1.375, 5.81], [-3.857, 0.011, 5.763], [-5.799, 1.352, 5.758], [-3.859, 4.068, 7.653], [-11.538, 4.093, 7.742], [-7.742, 4.093, 7.742], [-1.903, 2.745, 7.65], [-5.816, 2.745, 7.65], [-9.64, 2.69, 7.789], [-3.861, 5.513, 9.501], [-1.913, 1.339, 9.517], [-5.809, 1.339, 9.516], [-11.56, 5.436, 9.703], [-7.723, 5.436, 9.703], [-9.642, 1.365, 9.788], [-3.862, 4.178, 11.381], [-2.023, 2.724, 11.36], [-5.701, 2.724, 11.36], [-0.085, 4.033, 11.628], [-7.64, 4.032, 11.628], [-9.643, 2.71, 11.799], [-2.77, 1.808, 13.403], [-4.955, 1.808, 13.403], [-3.864, 4.708, 13.688], [-0.698, 4.606, 13.839], [-7.029, 4.606, 13.839], [-9.644, 1.878, 14.051], [-5.4, 3.22, 15.275], [-2.327, 3.22, 15.275], [-2.295, 0.495, 15.3], [-5.432, 0.495, 15.3], [-11.018, 0.521, 15.46], [-8.27, 0.52, 15.46], [-11.019, 3.214, 15.489], [-8.268, 3.213, 15.488], [-3.863, 1.852, 17.233], [-0.981, 4.582, 17.28], [-6.747, 4.582, 17.28], [-3.864, 4.566, 17.333], [-6.732, 1.862, 17.381], [-0.996, 1.862, 17.381], [-9.644, 4.583, 17.434], [-9.643, 1.85, 17.424], [-5.293, 3.221, 19.27], [-2.435, 0.493, 19.27], [-11.111, 3.225, 19.309], [-8.176, 0.493, 19.311], [-5.293, 0.493, 19.27], [-2.434, 3.221, 19.27], [-11.113, 0.493, 19.311], [-8.178, 3.225, 19.31], [-6.75, 1.859, 21.265], [-3.864, 4.584, 21.267], [-0.977, 1.859, 21.265], [-9.645, 4.587, 21.262], [-9.645, 1.859, 21.279], [-6.752, 4.588, 21.271], [-3.864, 1.854, 21.255], [-0.976, 4.587, 21.27], [-8.216, 3.222, 23.253], [-5.328, 0.491, 23.228], [-2.4, 3.224, 23.22], [-11.078, 0.495, 23.261], [-8.212, 0.495, 23.261], [-5.327, 3.224, 23.221], [-2.399, 0.491, 23.228], [-11.074, 3.222, 23.254]]}}], "notes_on_the_results": {"notes": ["the search could add or remove atoms at the chemical potentials given, as if from a reservoir, and the interface energy includes what that gained; had the two crystals been their only source, with pure elements left over, the same cells would give 1.13 J/m², or less if those elements reacted in turn"]}, "run_times": ["structure search with the learned potential PET-MAD, 4 runs (84 to 191 atoms): 562 to 1,110 s each on 16 vCPUs (AMD EPYC).", "r²SCAN relaxation in our DFT code, 2 runs (84 to 147 atoms): 117 to 408 s each on 16 vCPUs (Intel Xeon).", "r²SCAN single point in our DFT code (84 atoms): 339 s on 16 vCPUs (AMD EPYC).", "r²SCAN single point in our DFT code (147 atoms): 251 s on 16 vCPUs (Intel Xeon)."]}